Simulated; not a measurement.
{"formula": "Fe6Co", "space_group": "R-3m", "property": "magnetic ground state among collinear orders", "method": {"name": "r²SCAN", "program": "dft", "known_error": "On metals of V to Ni other than oxides and halides in our tests, it told rightly whether a magnet has a net moment or is an antiferromagnet in 82 of 96, made strong magnets' net moments 14% too large on average, and gave moments to 13 of 22 that have no magnetic order. Its competing phases and elements may have used any of our builds. Put on one zero, their energies agreed within 0.13 meV per atom in nine of ten, but about one magnetic run in fifty ended in another state."}, "notes": ["The moments are spins alone, and a site's is that within a sphere whose radius is about 0.4 of its atom's shortest bond.", "A label such as Fe1 counts that element's sites, in the structure's order.", "Moments that are too large can reverse the polarisation's sign, as they do in iron.", "r²SCAN puts the magnetic metals Cr, Fe and Co too low in energy beside many of their compounds, so one that has been made can seem unstable, most of all where that element is among its competing phases.", "In our tests r²SCAN made most magnetic metals' net moments too large, a few by over half. A weak moment can be several times too large, and even a large one may not be real."], "caution": "Some of these results are doubtful; see the notes after them.", "values": {"magnetic_order": "ferromagnetic", "kind_of_order_is_decided_in_this_method": true, "net_moment_μB_per_formula_unit": 17.52, "magnetisation_T": 2.53, "site_moments_μB": {"Fe1": 2.79, "Fe2": 2.88, "Fe3": 2.65, "Co": 1.93}, "spin_polarisation_at_fermi_level_percent": -60, "list_of_orders": [{"order": "parallel spins", "energy_meV_per_magnetic_atom": 0}, {"order": "spins opposed in all of the Fe3–Fe3 pairs at 2.42 Å, none of the Co–Fe1 pairs at 2.44 Å, none of the Fe1–Fe3 pairs at 2.45 Å and none of the Fe2–Fe3 pairs at 2.48 Å", "energy_meV_per_magnetic_atom": 163}, {"order": "spins opposed in none of the Fe3–Fe3 pairs at 2.42 Å, none of the Co–Fe1 pairs at 2.44 Å, 1/3 of the Fe1–Fe3 pairs at 2.45 Å and 1/4 of the Fe2–Fe3 pairs at 2.48 Å", "energy_meV_per_magnetic_atom": 204}, {"order": "Co opposed to Fe (spins opposed in none of the Fe3–Fe3 pairs at 2.42 Å, all of the Co–Fe1 pairs at 2.44 Å, none of the Fe1–Fe3 pairs at 2.45 Å and none of the Fe2–Fe3 pairs at 2.48 Å) (1.4 μB on Co)", "energy_meV_per_magnetic_atom": 233}]}, "structure": {"cell": {"a": 4.024, "c": 17.281}, "sites": [["Fe", "6c", 0, 0, 0.1415], ["Fe", "6c", 0, 0, 0.2867], ["Fe", "6c", 0, 0, 0.4299], ["Co", "3a", 0, 0, 0]], "relaxed_in": "r²SCAN", "starting_structure": "a calculated one from the Alexandria database"}, "ground_state": {"method": "r²SCAN", "program": "dft", "energy_above_hull_meV_per_atom": 8}, "notes_on_the_results": {"notes": ["By their coarse meshes of k-points, the list's energies can be several meV off.", "The polarisation is averaged over about 0.1 eV, and is negative since it favours the minority spin.", "This is the lowest state found from 38 collinear starts. The list's distances and energies, per Fe or Co atom, are from rougher runs with fewer k-points, on the structure relaxed from parallel spins. With the two compared states relaxed and with the full k-points, the best other state lies 160 meV per Fe or Co atom higher. The list leaves out further states, from +268 up."]}}